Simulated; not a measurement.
{"formula": "LaScZn4", "space_group": "P6/mmm", "property": "plasma frequency and Fermi velocity", "method": {"name": "r²SCAN", "program": "The DFT code and BoltzTraP2 26.3.1", "known_error": "In our tests on 28 metals, its plasma frequencies missed the measured ones by 13% in the median and were mostly too high, most of all in the magnets Fe and FeSn, at 1.7 and 2.6 times the measured."}, "notes": ["BoltzTraP2 interpolated the bands from 336 irreducible k-points. The sums over the Fermi surface are at 300 K, without spin–orbit coupling. The plasma frequency is Drude's, unscreened. All electrons are taken to have one mean free path λ, which isn't calculated. Correlations that make electrons heavier are left out."], "values": {"plasma_frequency_eV": 3.64, "rms_fermi_velocity_1e5_m_per_s": 4.17, "resistivity_times_mean_free_path_1e-16_ohm_m2": 16.6, "lowest_plasma_frequency_eV": 3.18, "highest_plasma_frequency_eV": 3.85, "resistivity_times_mean_free_path_along_best_axis_1e-16_ohm_m2": 15.7, "resistivity_times_mean_free_path_along_worst_axis_1e-16_ohm_m2": 19.0}, "structure": {"cell": {"a": 4.382, "c": 7.272}, "sites": [["La", "1a", 0, 0, 0], ["Sc", "1b", 0, 0, 0.5], ["Zn", "4h", "1/3", "2/3", 0.3035]], "relaxed_in": "r²SCAN", "starting_structure": "a calculated one from the Alexandria database"}, "ground_state": {"method": "r²SCAN", "program": "dft", "energy_above_hull_meV_per_atom": 0, "magnetic_order": "none"}, "notes_on_the_results": {"notes": ["The plasma frequency is 3.85 eV in the ab plane and 3.18 along c, with a root mean square of 3.64. On their own k-mesh, these sums have 0.59 states per eV and atom at the Fermi level.", "The resistivity times λ is 15.7 × 10⁻¹⁶ Ω m² in the ab plane and 19.0 along c, with a harmonic mean of 16.6."]}, "run_times": {"this_property": ["r²SCAN single point with band energies, 2 runs (6 atoms, 486 k-points): 12 s (bands at 64 k-points) and 15 s (bands at 135 k-points) on 4 vCPUs (AMD EPYC).", "r²SCAN single point with band energies, 3 runs (6 atoms, 486 k-points): from 7 s (bands at 336 k-points) to 13 s (bands at 320 k-points) on 16 vCPUs (AMD EPYC), summing to 29 s.", "BoltzTraP2, band interpolation and Boltzmann transport, 3 runs (6 atoms, 6 bands): from 6 s (64 irreducible k-points) to 6 s (336 irreducible k-points) on 4 vCPUs, summing to 18 s.", "Together these used 11 vCPU-minutes."]}}